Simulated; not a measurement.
{"formula": "CsAu2F7", "space_group": "C2/c", "property": "doping limits", "method": {"name": "r²SCAN supercells of the charged native defects, at one k-point, corrected for their size, and set against HSE06's band edges", "program": "VASP 6.6.1, with our DFT code for the band edges and the permittivity, and pydefect 0.10.1 for the correction", "known_error": "Where two crystals' limits differed by 0.75 eV or more, the one with the lower value had reached the higher measured carrier density in 26 of 26 p-type pairs, mostly against three oxides, and 36 of 47 n-type ones, and in wide gaps the limits can be too hopeful by 0.7 eV or more."}, "notes": ["The limits are from vacancies of Cs, Au and F; the vacancy of a whole Au₂F₇ ion; interstitial Cs, Au and F; the antisites F on Cs, F on Au, Cs on F, Au on F, Au on Cs and Cs on Au. Of the sites of F, only three were calculated. Net charges are in brackets, with any spin. With its electrons paired, each is taken at its usual charges, or, if it has none, at growing charges of both signs, up to one that is too great for it, and beyond 4 only as far as its ions' full charges lead. Unpaired electrons are tried where one of those states has a level for them. A listed state needn't be the defect's stable one anywhere in the gap, and at a high charge may include carriers that the host traps beside it. No molecular ion was calculated as an interstitial. The supercell has 80 atoms, and its images lie 11.5 Å apart. There, at one mean-value k-point, away from Γ, VASP relaxed 79 defect structures with PBEsol, and then, with r²SCAN, each defect's best at each charge that it held. A relaxation stops, often at its first step in the second functional, once it is predicted to gain under 4 meV more in the first or 8 meV in the second, and that gain is counted. One that runs out of steps may have up to 50 meV left. The size correction (after Kumagai and Oba) uses a static permittivity of 4.0 to 5.3 by axis.", "A limit is the Fermi level at which the first of these native defects costs nothing, and says nothing of whether a dopant dissolves or is shallow. The growth may be as rich in F as the element is at 0 K, and isn't limited by the hot gas.", "The remaining notes are on the crystal's structure and ground state.", "In our tests on compounds of Rh, Ir, Pd, Pt or Au with oxygen or a halogen, the gap in r²SCAN was typically 30 to 50% narrower than HSE06's, which may itself be too wide.", "With spin–orbit coupling a gap in r²SCAN is usually too narrow, so it needn't be nearer the real one than the gap without."], "values": {"host_band_gap_eV": 4.01, "p_type_limit_above_valence_band_eV": null, "n_type_limit_below_conduction_band_eV": null, "growth_for_these_limits": "the best for each doping", "are_only_lower_bounds": true}, "structure": {"cell": {"a": 11.452, "b": 10.803, "c": 7.464, "beta": 125.14}, "sites": [["Cs", "4e", 0, 0.193, 0.25], ["Au", "8f", 0.1868, 0.3999, 0.8533], ["F", "4e", 0, 0.6805, 0.25], ["F", "8f", 0.1322, 0.0333, 0.0486], ["F", "8f", 0.1421, 0.453, 0.4478], ["F", "8f", 0.2328, 0.2509, 0.7628]], "relaxed_in": "r²SCAN", "starting_structure": "a calculated one from the Materials Project"}, "ground_state": {"method": "r²SCAN", "program": "our DFT code", "energy_above_hull_meV_per_atom": 0, "magnetic_order": "none"}, "notes_on_the_results": {"notes": ["Aligned by the mean electrostatic potential, HSE06's valence-band top lies 1.06 eV below r²SCAN's, and its conduction-band bottom 0.64 eV above r²SCAN's, whose gap is 2.30 eV with the supercell's settings. These values leave out spin–orbit coupling, which narrows the ground state's gap by 0.13 eV. In compounds of Au, HSE06's gap may err either way, and the limits with it, which we haven't checked. The chemical potentials are bounded by the crystal's competing phases, calculated in our DFT code with r²SCAN at 0 K. Any lower form of its own formula is ignored.", "p-type limit: not settled, since a calculation gave no energy for interstitial F (+) and the whole cell rearranged around Au on Cs (2+), which might pin first. The structures that did settle put it at 0.35 eV or more, counted from the valence-band top into the gap. With the Fermi level at that value, the Au₂F₇ vacancy (+) costs nothing. This is with chemical potentials, counted from the elements at 0 K, of −6.27 eV for Cs, −1.73 eV for Au and −0.96 eV for F, in equilibrium with solid AuF₃ from the Materials Project and solid CsAuF₆ from our own calculations. The limit depends on how stable solid CsAuF₆ really is, for which only a predicted structure was used.", "In that growth, with the Fermi level at the valence-band top, the formation energies, in the order in which the donors would pin it, are −0.35 eV for the Au₂F₇ vacancy (+), −0.19 eV for the F vacancy (+), 2.21 eV for Au on F (2+), 1.27 eV for interstitial Au (+) and 2.74 eV for Au on F (+, spin 1/2). For interstitial Cs (+), Cs on F (2+) and a lower form of Au on F (2+) there is only a rough estimate from PBEsol, by which each would pin the Fermi level later. Around the Au₂F₇ vacancy (+), its 6 nearest Au (at first 4.26 to 5.00 Å away) move by up to 0.2 Å inwards, and its 3 nearest Cs (at first 4.33 to 4.38 Å away) move about 0.15 Å outwards, counted from where the ion's middle was.", "n-type limit: not settled, since a calculation gave no energy for the F vacancy (−) and the Au vacancy (3−), which might pin first. The structures that did settle put it at 1.00 eV or more, counted from the conduction-band bottom into the gap. With the Fermi level at that value, interstitial F (−) costs nothing. This is with chemical potentials, counted from the elements at 0 K, of −5.63 eV for Cs, −0.12 eV for Au and −1.51 eV for F, in equilibrium with solid CsAuF₄ from the Materials Project and solid Au₃F₈ from the Materials Project.", "In that growth, with the Fermi level at the conduction-band bottom, the formation energies, in the order in which the acceptors would pin it, are −1.00 eV for interstitial F (−), −0.79 eV for the Cs vacancy (−), 0.83 eV for Au on F (−, spin 1/2) and 2.04 eV for Au on F (2−). Where a defect costs more at a greater charge, by these energies it never takes that charge with the Fermi level in the gap. For Cs on Au (2−) there is only a rough estimate from PBEsol, by which it would pin the Fermi level later. Interstitial F (−) has 1 Au at 1.95 Å, and one F atom has moved 1.5 Å away from it.", "Interstitial Au (3+), interstitial Au (2+), F on Cs (2+), F on Cs (+), Cs on F (4+), Au on F (4+) and Au on F (3+) are left out, since each doesn't hold that charge here, and takes electrons from the valence band or from distant atoms. F on Cs (4−), Cs on F (2−), Cs on F (−), Au on F (4−) and Au on F (3−) are left out, since each doesn't hold that charge here, and gives electrons to the conduction band or to distant atoms. F on Au (2+), F on Au (4+), F on Cs (2−), F on Cs (3−), F on Au (2−) and F on Au (4−) are left out, since each gave no energy, so a limit may in truth lie deeper in the gap. Whether a defect holds a charge was tested only in PBEsol or r²SCAN, so a state that is left out might be held with the Fermi level between r²SCAN's band edge and HSE06's. One of the runs for each of Cs on F (2+), F on Cs (4−), Cs on F (2−) and Au on F (2−) gave no usable energy, so a cheaper form may have been missed. A hole or an electron in a wide orbital that is made of a band's own states is taken to move with that band's edge from r²SCAN to HSE06. The formation energies above include that change, which is 1.28 eV for Au on F (2−)."]}, "run_times": {"this_property": ["Our DFT code, r²SCAN single point (20 atoms, 3×3×3 k-mesh): 12 s on 4 vCPUs (Intel Xeon).", "Our DFT code, HSE06 single point with band energies (20 atoms, 3×3×3 k-mesh, bands at 6 k-points): 2.6 min on 16 vCPUs (AMD EPYC).", "Our DFT code, r²SCAN single point with band energies (20 atoms, 48 k-points, bands at 4 k-points): 27 s on 4 vCPUs (Intel Xeon).", "Our DFT code, r²SCAN DFPT Γ-point phonons, permittivity and Born charges with their ground state (20 atoms, 45 k-points, further k-points of its own for the field's response): 76 s on 16 vCPUs (AMD EPYC).", "pydefect, finite-size charge corrections, 66 runs: 2 to 4 s each on 4 vCPUs, summing to 2.6 min.", "Its runs, timed or not, include those on the perfect crystal, and any on an element, but not those behind its hull of competing phases."]}}